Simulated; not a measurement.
{"formula": "LiBaPO4", "space_group": "P31c", "property": "band gap", "method": {"name": "HSE06, without phonons or spin–orbit coupling, but for the values that name the coupling", "program": "dft"}, "values": {"band_gap_eV": 6.37, "gap_type": "direct", "valence_top_at": "Γ", "conduction_bottom_at": "Γ", "least_direct_gap_eV": 6.37, "band_gap_with_spin_orbit_eV": 6.35}, "structure": {"cell": {"a": 5.116, "c": 8.692}, "sites": [["Li", "2b", "1/3", "2/3", 0], ["Ba", "2a", 0, 0, 0.1923], ["P", "2b", "1/3", "2/3", 0.3956], ["O", "2b", "1/3", "2/3", 0.2175], ["O", "6c", 0.0519, 0.3757, 0.4505]], "relaxed_in": "r²SCAN", "starting_structure": "a calculated one from the Open Quantum Materials Database"}, "ground_state": {"method": "r²SCAN", "program": "dft", "energy_above_hull_meV_per_atom": 7, "band_gap_eV": 5.24, "magnetic_order": "none"}, "notes_on_the_results": {"notes": ["The gap with spin–orbit coupling is HSE06's, less the 0.02 eV that the coupling takes from the gap in r²SCAN on this structure.", "The remaining notes are on the crystal's structure and ground state.", "The crystal's relaxation began in space group Cc with 14 atoms in the primitive cell, and ended within 0.03 Å of the higher symmetry of space group P31c."], "on_the_method": {"known_error": "In our tests on 19 crystals other than halides to which it gave over 6 eV, HSE06 missed the measured gap, mostly an edge of absorption, by 0.65 eV on average, and was usually too narrow."}}, "run_times": {"this_property": ["HSE06 single point with band energies (14 atoms, 30 k-points, bands at 4 k-points): 22 s on 16 vCPUs (AMD EPYC).", "r²SCAN+SOC single point with band energies (14 atoms, 48 k-points, with a search for the band edges over many further k-points): 40 s on 16 vCPUs (AMD EPYC).", "Together these used 17 vCPU-minutes.", "Of these, the runs added for a study of the band edges with spin–orbit coupling (methods run: r²SCAN+SOC) used 11 vCPU-minutes.", "A calculation may also rest on runs that weren't added for it."]}}